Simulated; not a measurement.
{"formula": "CuNiCr4Se8", "space_group": "F-43m", "property": "Bader charges", "method": {"name": "r²SCAN, with Bader's analysis of the density", "program": "our DFT code", "known_error": "In our tests on over 100 crystals, our DFT code's and VASP's mean charges of an element differed by 0.01 e in the median, and by about 0.3 e at most, in perchlorates, where our DFT code's match a calculation with all the electrons."}, "notes": ["A Bader charge is not an oxidation state: in a salt it's usually smaller, and in an alloy it also counts how the atoms share the space.", "Our own script averages the atoms' charges, and gives any maximum of the density on a bond between two like atoms of a non-metal or metalloid to those atoms.", "Electrons between the atoms, as in an electride, count as an atom's unless the density has a maximum there.", "The remaining notes are on the crystal's structure and ground state.", "Without a U, r²SCAN can turn an insulating sulfide or selenide with moments into a metal, as r²SCAN did GaV₄S₈ in our tests, though most such metals had no gap in HSE06 either.", "r²SCAN can give a metal moments that are too large, or that the real one lacks, and can choose the wrong order."], "values": {"mean_charges_e": {"Cu": 0.49, "Ni": 0.6, "Cr": 1.24, "Se": -0.76}, "mean_basin_volumes_Å3": {"Cu": 14.8, "Ni": 14.3, "Cr": 10.5, "Se": 25.9}}, "structure": {"cell": {"a": 10.362}, "sites": [["Cu", "4a", 0, 0, 0], ["Ni", "4c", 0.25, 0.25, 0.25], ["Cr", "16e", 0.6259, 0.6259, 0.6259], ["Se", "16e", 0.3811, 0.3811, 0.3811], ["Se", "16e", 0.8676, 0.8676, 0.8676]], "relaxed_in": "r²SCAN", "starting_structure": "a calculated one from the Materials Project"}, "ground_state": {"method": "r²SCAN", "program": "our DFT code", "energy_above_hull_meV_per_atom": 2, "magnetic_order": "ferrimagnetic"}, "run_times": {"this_property": ["Our DFT code, r²SCAN single point with Bader charges (14 atoms, 7×7×7 k-mesh, spin-polarised): 2.2 min on 4 vCPUs (AMD EPYC)."]}}